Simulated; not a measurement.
{"formula": "La2Ir2Zn3", "space_group": "C2/m", "property": "relaxed structure and formation energy", "method": {"name": "r²SCAN", "program": "our DFT code", "known_error": "On alloys and other crystals with few anions or none in our tests, it missed measured formation enthalpies by 0.05 eV per atom and volumes by 1.5% on average. Its competing phases and elements may have used any of our builds. Put on one zero, their energies agreed within 0.13 meV per atom in nine of ten, but about one magnetic run in fifty ended in another state."}, "notes": ["A learned potential took the relaxation's first steps, and DFT finished it. No distortion of lower symmetry was looked for, except any that an order of spins or orbitals brings, so the crystal may be unstable against one.", "The values with spin–orbit coupling rest on a further run, with no atom moved. All the others leave it out. In our tests on six compounds, our DFT code and VASP differed by 0.01 eV per atom on average in the coupling's effect on the formation energy.", "The hull is built from a list of measured and predicted phases of these elements, in the same method. Most of those were relaxed by a learned potential and then loosely by DFT, which in a few left the potential's cell as it was.", "In our tests the cohesive energies of 22 transition metals missed by 0.4 eV per atom on average, and a compound carries its elements' errors in proportion.", "The states at the Fermi level are averaged over about 0.1 eV.", "A label such as Zn1 counts that element's sites, in the structure's order.", "The formation energy is relative to double hcp La, fcc Ir and hcp Zn.", "Our list of phases has no other structure of this formula, so none was compared."], "structure": {"cell": {"a": 10.13, "b": 4.127, "c": 7.43, "beta": 114.09}, "sites": [["La", "4i", 0.358, 0, 0.2359], ["Ir", "4i", 0.3689, 0, 0.8048], ["Zn", "2a", 0, 0, 0], ["Zn", "4i", 0.1504, 0, 0.4424]], "relaxed_in": "r²SCAN", "before_relaxation": {"source": "a calculated one from the Alexandria database", "space_group": "C2/m", "cell": {"a": 10.151, "b": 4.187, "c": 7.41, "beta": 113.59}, "sites": [["La", "4i", 0.3575, 0, 0.2335], ["Ir", "4i", 0.3661, 0, 0.805], ["Zn", "2a", 0, 0, 0], ["Zn", "4i", 0.1464, 0, 0.4416]]}}, "values": {"formation_energy_eV_per_atom": -0.603, "energy_above_hull_meV_per_atom": 16, "cohesive_energy_eV_per_atom": 4.39, "band_gap_eV": 0.0, "states_at_fermi_level_per_eV_per_atom": 0.49, "unenhanced_sommerfeld_coefficient_mJ_per_K2_per_mol_of_atoms": 1.16, "density_g_per_cm3": 10.05, "volume_Å3_per_atom": 20.25, "magnetic_order": "none", "formation_energy_with_spin_orbit_eV_per_atom": -0.59, "band_gap_with_spin_orbit_eV": 0.0, "states_at_fermi_level_with_spin_orbit_per_eV_per_atom": 0.48, "dimensions_of_bonding": 3, "is_polar": false, "nearest_neighbours_Å": {"Ir–Zn": 2.56, "La–Ir": 2.9}, "neighbours": {"La": "4 Ir (1 at 2.90, 2 at 3.01 and 1 at 3.25 Å), 8 Zn at 3.07 to 3.42 Å and 3 La (1 at 3.80 and 2 at 3.88 Å)", "Ir": "5 Zn (2 at 2.56, 1 at 2.70 and 2 at 2.72 Å), 4 La (1 at 2.90, 2 at 3.01 and 1 at 3.25 Å) and 1 Ir at 3.03 Å", "Zn1": "4 Ir at 2.56 Å, 2 Zn at 3.01 Å and 6 La (2 at 3.32 and 4 at 3.38 Å) [distorted icosahedron]", "Zn2": "3 Ir (1 at 2.70 and 2 at 2.72 Å), 3 Zn (2 at 2.77 and 1 at 3.01 Å) and 5 La (1 at 3.07, 2 at 3.18 and 2 at 3.42 Å)"}, "lowest_mixture_of_other_formulas": [{"formula": "LaIrZn2", "space_group": "Pnma", "share_of_atoms": 0.571, "formation_energy_eV_per_atom": -0.572, "structure_is_from": "Alexandria"}, {"formula": "LaIrZn", "space_group": "Pnma", "share_of_atoms": 0.429, "formation_energy_eV_per_atom": -0.681, "structure_is_by_analogy": true}], "energy_above_that_mixture_meV_per_atom": 16}, "notes_on_the_results": {"notes": ["The relaxed crystal is itself among the listed phases, one from Alexandria.", "No lower state came from starting with parallel or opposed spins."]}, "run_times": {"relaxation_and_ground_state": ["The learned potential PET-MAD, first guess at the structure, which DFT may not use (7 atoms): 15 s on 4 vCPUs (AMD EPYC).", "Our DFT code, r²SCAN single point, 7 runs (7 atoms): from 9 s (240 k-points, light settings) to 28 s (240 k-points, spin-polarised, light settings) on 4 vCPUs (AMD EPYC), summing to 2.2 min.", "Our DFT code, r²SCAN single point, 5 runs: from 8 s to 15 s (both of those: 14 atoms, 120 k-points, spin-polarised, light settings) on 16 vCPUs (AMD EPYC), summing to 57 s.", "Our DFT code, r²SCAN relaxation (7 atoms, 288 k-points, 6 steps): 15 s on 16 vCPUs (AMD EPYC).", "Our DFT code, r²SCAN single point with band energies (7 atoms, 384 k-points, bands at 424 k-points): 13 s on 16 vCPUs (AMD EPYC).", "Our DFT code, r²SCAN single point with density of states (7 atoms, 135 k-points, 1,080-point k-mesh for the density of states): 8 s on 16 vCPUs (AMD EPYC).", "Our DFT code, r²SCAN+SOC single point with density of states (7 atoms, 135 k-points, 1,080-point k-mesh for the density of states): 30 s on 16 vCPUs (AMD EPYC).", "Together these used 42 vCPU-minutes."]}}